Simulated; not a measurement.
{"formula": "Mn2AsPO7", "space_group": "Cm", "property": "orbital make-up of the electronic states", "method": {"name": "r²SCAN+U (U = 1.7 eV on Mn), with Löwdin's projections of the states", "program": "our DFT code", "known_error": "In our tests on eleven compounds of Cr to Ni, VASP's U, which acts on other orbitals than our DFT code's, gave the d states 1 to 9 points more of the valence edge, in one made the lowest empty state another band's, and moved the d states' centre up by up to 0.4 eV and the anion's p down by up to 0.6 in the five where those were compared, while another choice of orbitals often changes a share by 10 to 60% of itself."}, "notes": ["Our DFT code projects the states on free atoms' orbitals, made orthogonal by Löwdin's method, and our own script averages over energy, so counts and shares are approximate.", "A shell's centre is the mean energy of the middle 80% of its filled states, over all its element's atoms, and its marks are the means around their 10% and 90% points. Its count includes its share of the bonds, so a formally empty shell has one too.", "What a shell has below the lowest energy that is counted, as in the 2s bands of N, O and F, is left out, so its count can be short.", "Energies are from the valence-band top, and states are counted down to −12 eV, or −17 for As 4s. A shell may have gaps between its marks, so its centre is a mean and needn't be a level. Weight in a distant band can pull a mark far out, and the centre too.", "The U lowers the filled states of the shell that it acts on and raises the empty ones, so these figures depend on its size.", "The shares of the highest filled and the lowest empty state are means over any states that are degenerate with them. Those within 0.3 eV can differ, since a flatter band nearby can outweigh that state.", "The remaining notes are on the crystal's structure and ground state.", "In our tests on oxides of divalent Mn or Ni, the gap in r²SCAN with a U was mostly too narrow, by up to 1.8 eV.", "r²SCAN+U can choose the wrong magnetic order, or give one to a crystal that really has none."], "caution": "Some of these results are doubtful; see the notes after them.", "values": {"filled_shells": {"Mn 3d": {"electrons_per_atom": 5.2, "centre_eV": -2.06, "lower_mark_eV": -4.7, "upper_mark_eV": -0.3}, "As 4s": {"electrons_per_atom": 0.5, "centre_eV": -10.19, "lower_mark_eV": -11.6, "upper_mark_eV": -6.6}, "As 4p": {"electrons_per_atom": 1.2, "centre_eV": -6.46, "lower_mark_eV": -9.7, "upper_mark_eV": -3.4}, "P 3p": {"electrons_per_atom": 1.1, "centre_eV": -6.31, "lower_mark_eV": -9.4, "upper_mark_eV": -3.4}, "O 2p": {"electrons_per_atom": 5.1, "centre_eV": -4.0, "lower_mark_eV": -7.6, "upper_mark_eV": -1.6}}, "shares_within_0.3_eV_of_the_valence_band_top_percent": {"Mn 3d": 55, "O 2p": 40, "As 4p": 1, "P 3p": 1, "the rest": 4}, "shares_within_0.3_eV_of_the_conduction_band_bottom_percent": {"As 4s": 20, "O 2p": 14, "Mn 3d": 1, "the rest": 64}, "shares_of_the_highest_filled_state_percent": {"Mn 3d": 53, "O 2p": 43, "As 4p": 1, "the rest": 3}, "shares_of_the_lowest_empty_state_percent": {"As 4s": 19, "O 2p": 11, "Mn 3d": 1, "the rest": 69}}, "structure": {"cell": {"a": 6.672, "b": 8.681, "c": 4.696, "beta": 102.37}, "sites": [["Mn", "4b", 0, 0.1928, 0], ["As", "2a", 0.2756, 0, 0.5939], ["P", "2a", 0.7252, 0, 0.4122], ["O", "2a", 0.131, 0, 0.2576], ["O", "2a", 0.5264, 0, 0.5435], ["O", "2a", 0.8972, 0, 0.6876], ["O", "4b", 0.2263, 0.3546, 0.2288], ["O", "4b", 0.265, 0.162, 0.7825]], "relaxed_in": "r²SCAN+U (U = 1.7 eV on Mn)", "starting_structure": "a calculated one from the Open Quantum Materials Database"}, "ground_state": {"method": "r²SCAN+U", "program": "our DFT code", "energy_above_hull_meV_per_atom": 5, "magnetic_order": "antiferromagnetic"}, "notes_on_the_results": {"notes": ["The rest of the states lies in shells that aren't named, such as most elements' outer s, or in no orbital, as between the atoms. At the conduction-band bottom it is so large that the named shells are a poor description. Most metals' empty p shells aren't projected on, so their neighbours' counts and shares take in part of that weight."]}, "run_times": {"this_property": ["Our DFT code, r²SCAN+U single point with density of states (22 atoms, 72 k-points, 756-point k-mesh for the density of states, spin-polarised): 2.2 min on 16 vCPUs (Intel Xeon)."]}}